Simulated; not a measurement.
{"formula": "BaFe(PO4)2", "space_group": "C2/m", "property": "magnetocrystalline anisotropy and orbital moments", "method": {"name": "r²SCAN with spin–orbit coupling, by second variation with a local stand-in for r²SCAN's exchange–correlation kernel in the spins' response", "program": "dft", "known_error": "On 20 ferromagnetic metals in our tests, given their measured structures and orders, it had the measured easy direction for 15 and the anisotropy constant within a factor of two for 10, but another order can reverse its sign."}, "notes": ["These values belong to the calculated collinear order, which may well not be the real one, and another order would have others.", "The finest k-mesh has 2,048 points, with 97 empty bands and a smearing of 0.1 eV.", "An element's sites are numbered as they come in the structure.", "The remaining notes are on the crystal's structure and ground state.", "r²SCAN+U can choose the wrong magnetic order, or give one to a crystal that really has none."], "caution": "The crystal's structure or ground state is in some doubt; see the notes after the results.", "values": {"anisotropy_constant_MJ_per_m3": null}, "structure": {"cell": {"a": 8.015, "b": 5.238, "c": 7.75, "beta": 95.85}, "sites": [["Ba", "2a", 0, 0, 0], ["Fe", "2c", 0, 0, 0.5], ["P", "4i", 0.3752, 0, 0.7008], ["O", "4i", 0.2374, 0, 0.5491], ["O", "4i", 0.3155, 0, 0.881], ["O", "8j", 0.0149, 0.2593, 0.3144]], "relaxed_in": "r²SCAN+U (U = 2.5 eV on Fe)", "starting_structure": "a calculated one, made by putting other elements into a structure from the Materials Project or the Crystallography Open Database and relaxing it with the learned potential PET-OMat"}, "ground_state": {"method": "r²SCAN+U", "program": "dft", "energy_above_hull_meV_per_atom": 57, "magnetic_order": "ferromagnetic", "kind_of_order_is_decided_in_this_method": false}, "notes_on_the_results": {"notes": ["None of the figures below is given as a value, since it is an oxide or a halide that comes out as a metal, which is often false and then spoils the anisotropy.", "Spin–orbit coupling is added to the collinear state by second variation. In r²SCAN the spin moments within atomic spheres are Fe 3.46, O1 0.04, O3 0.03 μB. This calculation leaves out the U, so its moments and gap differ from the ground state's. The net spin moment gives μ₀M = 0.29 T.", "The easiest direction comes out as [−0.16 0 1]. Spins along b cost 0.080 meV per magnetic atom more, and along [1 0 0.27], the hardest, 0.265. The barrier between the first two is K = 0.079 MJ/m³, to within about 0.003 from the k-points and their smearing.", "Orbital moments within atomic spheres, in second variation, with the spins along [−0.16 0 1] and then along b, and positive where parallel to the atom's spin: Fe 0.005 and 0.004; O1 0.003 and 0.001 μB.", "The remaining notes are on the crystal's structure and ground state.", "The magnetic order is undecided, since the lowest states are too close to rank with confidence.", "The ground state's Fermi level lies about 0.3 eV below a gap of about 2.1 eV, with 1 hole between them for every 12 atoms.", "The crystal comes out as a metal with its U, which suits insulators: a U favours moments, and an order of charges or orbitals that would open a gap can be missed."]}, "run_times": {"this_property": ["r²SCAN single point with force-theorem magnetic anisotropy, 2 runs (12 atoms, 256 k-points, spin-polarised): 47 s and 2.5 min (2,048-point k-mesh for the non-self-consistent bands) on 16 vCPUs (AMD EPYC).", "pymatgen, Ewald sums of magnetic dipoles: 2 s on 4 vCPUs (AMD EPYC).", "Together these used 52 vCPU-minutes."]}}